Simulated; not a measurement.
{"series": "Core levels after adsorption of Hf(OEt)4 on amorphous SiO₂", "what_changes": "how the surface is ended", "about": "These values are gathered from the members' own records, and the series may have further members that aren't given here. A pair of members is compared in the methods that have both. The methods disagree on it if two put it in opposite orders, each by more than any stated margin, and it's otherwise too close to tell if one is within that margin. Signs are counted likewise. A percentage is null where the mean size is within the margin. Agreement between methods doesn't show that they're right.", "quantities": [{"quantity": "Hf 4f7/2 binding energy from the clean face's vacuum level, in eV", "methods_and_checks": ["Plane-wave PAW DFT in VASP 6.6.1, as the difference of total energies with and without a core hole, corrected on a surface for the hole's periodic images. Each functional takes the same structure, which r²SCAN+rVV10 in our DFT code relaxed, mostly from a learned potential's proposal. Each element's binding energies are tied to one measured line, so the functionals' agreement on their size shows little, and it's their changes between members that test them. The runs have a frozen core, and on our test molecules r²SCAN's 2p shifts of Al, Si, P and S were on average 6 to 7% larger than all-electron PySCF's, by up to 0.6 eV, and some metals' were off by as large a share or more. A small shift whose initial- and final-state parts nearly cancel can be off by a larger one. A member with unlike atoms of an element gives the sort that its note names. Unless the quantity names an element, that atom can be of another element from one member to the next, as the one that binds comes first. Outside metals each face has its own zero, its vacuum level, so a change of binding energy between faces includes that of their potentials, and spectra wouldn't show it as it stands. Members can differ in their site and coverage, and their own records have the known errors."], "members": [{"member": "amorphous SiO₂ with 4.1 Si–CH₃ per nm²", "note": "4f7/2 of Hf in Hf(OEt)4, bonded to 4 O, and to O of the surface; its sort is unchecked against measurements", "r²SCAN": 20.62, "HSE06": 20.64, "PBEsol": 20.28}, {"member": "amorphous SiO₂ with 4.1 OH per nm²", "note": "4f7/2 of Hf in Hf(OEt)4, bonded to 4 O, and to O of the surface; its sort is unchecked against measurements", "r²SCAN": 21.71, "HSE06": 21.74, "PBEsol": 21.37}], "agreement": {"margin": 0.1, "all methods": {"on_each_member's_sign": {"agree": 2, "disagree": 0}, "on_each_pair's_order": {"agree": 1, "disagree": 0}}, "HSE06 against r²SCAN": {"on_each_member's_sign": {"agree": 2, "disagree": 0}, "on_each_pair's_order": {"agree": 1, "disagree": 0}, "mean_difference": 0.025, "mean_absolute_difference_as_percent_of_the_mean_size": 0.1, "mean_absolute_difference_in_changes_between_members_as_percent_of_their_mean_size": 0.9}, "PBEsol against r²SCAN": {"on_each_member's_sign": {"agree": 2, "disagree": 0}, "on_each_pair's_order": {"agree": 1, "disagree": 0}, "mean_difference": -0.34, "mean_absolute_difference_as_percent_of_the_mean_size": 1.6, "mean_absolute_difference_in_changes_between_members_as_percent_of_their_mean_size": 0.0}}}, {"quantity": "shift from free Hf(OEt)4's Hf bonded to 4 O, in eV", "methods_and_checks": ["Plane-wave PAW DFT in VASP 6.6.1, as the difference of total energies with and without a core hole, corrected on a surface for the hole's periodic images. Each functional takes the same structure, which r²SCAN+rVV10 in our DFT code relaxed, mostly from a learned potential's proposal. Each element's binding energies are tied to one measured line, so the functionals' agreement on their size shows little, and it's their changes between members that test them. The runs have a frozen core, and on our test molecules r²SCAN's 2p shifts of Al, Si, P and S were on average 6 to 7% larger than all-electron PySCF's, by up to 0.6 eV, and some metals' were off by as large a share or more. A small shift whose initial- and final-state parts nearly cancel can be off by a larger one. A member with unlike atoms of an element gives the sort that its note names. Unless the quantity names an element, that atom can be of another element from one member to the next, as the one that binds comes first. Outside metals each face has its own zero, its vacuum level, so a change of binding energy between faces includes that of their potentials, and spectra wouldn't show it as it stands. Members can differ in their site and coverage, and their own records have the known errors."], "members": [{"member": "amorphous SiO₂ with 4.1 Si–CH₃ per nm²", "note": "4f7/2 of Hf in Hf(OEt)4, bonded to 4 O, and to O of the surface; counted from free Hf(OEt)4's Hf bonded to 4 O; its sort is unchecked against measurements", "r²SCAN": -0.73, "HSE06": -0.73, "PBEsol": -0.75}, {"member": "amorphous SiO₂ with 4.1 OH per nm²", "note": "4f7/2 of Hf in Hf(OEt)4, bonded to 4 O, and to O of the surface; counted from free Hf(OEt)4's Hf bonded to 4 O; its sort is unchecked against measurements", "r²SCAN": 0.36, "HSE06": 0.37, "PBEsol": 0.34}], "agreement": {"margin": 0.1, "all methods": {"on_each_member's_sign": {"agree": 2, "disagree": 0}, "on_each_pair's_order": {"agree": 1, "disagree": 0}}, "HSE06 against r²SCAN": {"on_each_member's_sign": {"agree": 2, "disagree": 0}, "on_each_pair's_order": {"agree": 1, "disagree": 0}, "mean_difference": 0.005, "mean_absolute_difference_as_percent_of_the_mean_size": 0.9, "mean_absolute_difference_in_changes_between_members_as_percent_of_their_mean_size": 0.9}, "PBEsol against r²SCAN": {"on_each_member's_sign": {"agree": 2, "disagree": 0}, "on_each_pair's_order": {"agree": 1, "disagree": 0}, "mean_difference": -0.02, "mean_absolute_difference_as_percent_of_the_mean_size": 3.7, "mean_absolute_difference_in_changes_between_members_as_percent_of_their_mean_size": 0.0}}}, {"quantity": "O 1s binding energy from the clean face's vacuum level, in eV", "methods_and_checks": ["Plane-wave PAW DFT in VASP 6.6.1, as the difference of total energies with and without a core hole, corrected on a surface for the hole's periodic images. Each functional takes the same structure, which r²SCAN+rVV10 in our DFT code relaxed, mostly from a learned potential's proposal. Each element's binding energies are tied to one measured line, so the functionals' agreement on their size shows little, and it's their changes between members that test them. The runs have a frozen core, and on our test molecules r²SCAN's 2p shifts of Al, Si, P and S were on average 6 to 7% larger than all-electron PySCF's, by up to 0.6 eV, and some metals' were off by as large a share or more. A small shift whose initial- and final-state parts nearly cancel can be off by a larger one. A member with unlike atoms of an element gives the sort that its note names. Unless the quantity names an element, that atom can be of another element from one member to the next, as the one that binds comes first. Outside metals each face has its own zero, its vacuum level, so a change of binding energy between faces includes that of their potentials, and spectra wouldn't show it as it stands. Members can differ in their site and coverage, and their own records have the known errors."], "members": [{"member": "amorphous SiO₂ with 4.1 Si–CH₃ per nm²", "note": "1s of O in Hf(OEt)4, bonded to C and Hf; its sort is unchecked against measurements", "r²SCAN": 535.71, "HSE06": 535.69, "PBEsol": 535.83}, {"member": "amorphous SiO₂ with 4.1 OH per nm²", "note": "1s of O in Hf(OEt)4, bonded to C and Hf; its sort is unchecked against measurements", "r²SCAN": 536.74, "HSE06": 536.72, "PBEsol": 536.85}], "agreement": {"margin": 0.1, "all methods": {"on_each_member's_sign": {"agree": 2, "disagree": 0}, "on_each_pair's_order": {"agree": 1, "disagree": 0}}, "HSE06 against r²SCAN": {"on_each_member's_sign": {"agree": 2, "disagree": 0}, "on_each_pair's_order": {"agree": 1, "disagree": 0}, "mean_difference": -0.02, "mean_absolute_difference_as_percent_of_the_mean_size": 0.0, "mean_absolute_difference_in_changes_between_members_as_percent_of_their_mean_size": 0.0}, "PBEsol against r²SCAN": {"on_each_member's_sign": {"agree": 2, "disagree": 0}, "on_each_pair's_order": {"agree": 1, "disagree": 0}, "mean_difference": 0.115, "mean_absolute_difference_as_percent_of_the_mean_size": 0.0, "mean_absolute_difference_in_changes_between_members_as_percent_of_their_mean_size": 1.0}}}, {"quantity": "shift from free Hf(OEt)4's O bonded to C and Hf, in eV", "methods_and_checks": ["Plane-wave PAW DFT in VASP 6.6.1, as the difference of total energies with and without a core hole, corrected on a surface for the hole's periodic images. Each functional takes the same structure, which r²SCAN+rVV10 in our DFT code relaxed, mostly from a learned potential's proposal. Each element's binding energies are tied to one measured line, so the functionals' agreement on their size shows little, and it's their changes between members that test them. The runs have a frozen core, and on our test molecules r²SCAN's 2p shifts of Al, Si, P and S were on average 6 to 7% larger than all-electron PySCF's, by up to 0.6 eV, and some metals' were off by as large a share or more. A small shift whose initial- and final-state parts nearly cancel can be off by a larger one. A member with unlike atoms of an element gives the sort that its note names. Unless the quantity names an element, that atom can be of another element from one member to the next, as the one that binds comes first. Outside metals each face has its own zero, its vacuum level, so a change of binding energy between faces includes that of their potentials, and spectra wouldn't show it as it stands. Members can differ in their site and coverage, and their own records have the known errors."], "members": [{"member": "amorphous SiO₂ with 4.1 Si–CH₃ per nm²", "note": "1s of O in Hf(OEt)4, bonded to C and Hf; counted from free Hf(OEt)4's O bonded to C and Hf (the mean of 4 such atoms, at 536.63 eV in r²SCAN, which lie from 536.56 to 536.74); its sort is unchecked against measurements", "r²SCAN": -0.91, "HSE06": -0.92, "PBEsol": -0.91}, {"member": "amorphous SiO₂ with 4.1 OH per nm²", "note": "1s of O in Hf(OEt)4, bonded to C and Hf; counted from free Hf(OEt)4's O bonded to C and Hf (the mean of 4 such atoms, at 536.63 eV in r²SCAN, which lie from 536.56 to 536.74); its sort is unchecked against measurements", "r²SCAN": 0.12, "HSE06": 0.11, "PBEsol": 0.11}], "agreement": {"margin": 0.1, "all methods": {"on_each_member's_sign": {"agree": 2, "disagree": 0}, "on_each_pair's_order": {"agree": 1, "disagree": 0}}, "HSE06 against r²SCAN": {"on_each_member's_sign": {"agree": 2, "disagree": 0}, "on_each_pair's_order": {"agree": 1, "disagree": 0}, "mean_difference": -0.01, "mean_absolute_difference_as_percent_of_the_mean_size": 1.9, "mean_absolute_difference_in_changes_between_members_as_percent_of_their_mean_size": 0.0}, "PBEsol against r²SCAN": {"on_each_member's_sign": {"agree": 2, "disagree": 0}, "on_each_pair's_order": {"agree": 1, "disagree": 0}, "mean_difference": -0.005, "mean_absolute_difference_as_percent_of_the_mean_size": 1.0, "mean_absolute_difference_in_changes_between_members_as_percent_of_their_mean_size": 1.0}}}, {"quantity": "C 1s binding energy from the clean face's vacuum level, in eV", "methods_and_checks": ["Plane-wave PAW DFT in VASP 6.6.1, as the difference of total energies with and without a core hole, corrected on a surface for the hole's periodic images. Each functional takes the same structure, which r²SCAN+rVV10 in our DFT code relaxed, mostly from a learned potential's proposal. Each element's binding energies are tied to one measured line, so the functionals' agreement on their size shows little, and it's their changes between members that test them. The runs have a frozen core, and on our test molecules r²SCAN's 2p shifts of Al, Si, P and S were on average 6 to 7% larger than all-electron PySCF's, by up to 0.6 eV, and some metals' were off by as large a share or more. A small shift whose initial- and final-state parts nearly cancel can be off by a larger one. A member with unlike atoms of an element gives the sort that its note names. Unless the quantity names an element, that atom can be of another element from one member to the next, as the one that binds comes first. Outside metals each face has its own zero, its vacuum level, so a change of binding energy between faces includes that of their potentials, and spectra wouldn't show it as it stands. Members can differ in their site and coverage, and their own records have the known errors."], "members": [{"member": "amorphous SiO₂ with 4.1 Si–CH₃ per nm²", "note": "1s of C in Hf(OEt)4, bonded to 2 H, O and C; its sort is unchecked against measurements", "r²SCAN": 290.92, "HSE06": 290.96, "PBEsol": 290.89}, {"member": "amorphous SiO₂ with 4.1 OH per nm²", "note": "1s of C in Hf(OEt)4, bonded to 2 H, O and C; its sort is unchecked against measurements", "r²SCAN": 291.86, "HSE06": 291.89, "PBEsol": 291.85}], "agreement": {"margin": 0.1, "all methods": {"on_each_member's_sign": {"agree": 2, "disagree": 0}, "on_each_pair's_order": {"agree": 1, "disagree": 0}}, "HSE06 against r²SCAN": {"on_each_member's_sign": {"agree": 2, "disagree": 0}, "on_each_pair's_order": {"agree": 1, "disagree": 0}, "mean_difference": 0.035, "mean_absolute_difference_as_percent_of_the_mean_size": 0.0, "mean_absolute_difference_in_changes_between_members_as_percent_of_their_mean_size": 1.1}, "PBEsol against r²SCAN": {"on_each_member's_sign": {"agree": 2, "disagree": 0}, "on_each_pair's_order": {"agree": 1, "disagree": 0}, "mean_difference": -0.02, "mean_absolute_difference_as_percent_of_the_mean_size": 0.0, "mean_absolute_difference_in_changes_between_members_as_percent_of_their_mean_size": 2.1}}}, {"quantity": "shift from free Hf(OEt)4's C bonded to 2 H, O and C, in eV", "methods_and_checks": ["Plane-wave PAW DFT in VASP 6.6.1, as the difference of total energies with and without a core hole, corrected on a surface for the hole's periodic images. Each functional takes the same structure, which r²SCAN+rVV10 in our DFT code relaxed, mostly from a learned potential's proposal. Each element's binding energies are tied to one measured line, so the functionals' agreement on their size shows little, and it's their changes between members that test them. The runs have a frozen core, and on our test molecules r²SCAN's 2p shifts of Al, Si, P and S were on average 6 to 7% larger than all-electron PySCF's, by up to 0.6 eV, and some metals' were off by as large a share or more. A small shift whose initial- and final-state parts nearly cancel can be off by a larger one. A member with unlike atoms of an element gives the sort that its note names. Unless the quantity names an element, that atom can be of another element from one member to the next, as the one that binds comes first. Outside metals each face has its own zero, its vacuum level, so a change of binding energy between faces includes that of their potentials, and spectra wouldn't show it as it stands. Members can differ in their site and coverage, and their own records have the known errors."], "members": [{"member": "amorphous SiO₂ with 4.1 Si–CH₃ per nm²", "note": "1s of C in Hf(OEt)4, bonded to 2 H, O and C; counted from free Hf(OEt)4's C bonded to 2 H, O and C; its sort is unchecked against measurements", "r²SCAN": -0.93, "HSE06": -0.94, "PBEsol": -0.96}, {"member": "amorphous SiO₂ with 4.1 OH per nm²", "note": "1s of C in Hf(OEt)4, bonded to 2 H, O and C; counted from free Hf(OEt)4's C bonded to 2 H, O and C; its sort is unchecked against measurements", "r²SCAN": 0.0, "HSE06": -0.01, "PBEsol": 0.0}], "agreement": {"margin": 0.1, "all methods": {"on_each_member's_sign": {"agree": 1, "disagree": 0, "too_close_to_tell": 1}, "on_each_pair's_order": {"agree": 1, "disagree": 0}}, "HSE06 against r²SCAN": {"on_each_member's_sign": {"agree": 1, "disagree": 0, "too_close_to_tell": 1}, "on_each_pair's_order": {"agree": 1, "disagree": 0}, "mean_difference": -0.01, "mean_absolute_difference_as_percent_of_the_mean_size": 2.2, "mean_absolute_difference_in_changes_between_members_as_percent_of_their_mean_size": 0.0}, "PBEsol against r²SCAN": {"on_each_member's_sign": {"agree": 1, "disagree": 0, "too_close_to_tell": 1}, "on_each_pair's_order": {"agree": 1, "disagree": 0}, "mean_difference": -0.015, "mean_absolute_difference_as_percent_of_the_mean_size": 3.2, "mean_absolute_difference_in_changes_between_members_as_percent_of_their_mean_size": 3.2}}}, {"quantity": "shift from free Hf(OEt)4's C bonded to 3 H and C, in eV", "methods_and_checks": ["Plane-wave PAW DFT in VASP 6.6.1, as the difference of total energies with and without a core hole, corrected on a surface for the hole's periodic images. Each functional takes the same structure, which r²SCAN+rVV10 in our DFT code relaxed, mostly from a learned potential's proposal. Each element's binding energies are tied to one measured line, so the functionals' agreement on their size shows little, and it's their changes between members that test them. The runs have a frozen core, and on our test molecules r²SCAN's 2p shifts of Al, Si, P and S were on average 6 to 7% larger than all-electron PySCF's, by up to 0.6 eV, and some metals' were off by as large a share or more. A small shift whose initial- and final-state parts nearly cancel can be off by a larger one. A member with unlike atoms of an element gives the sort that its note names. Unless the quantity names an element, that atom can be of another element from one member to the next, as the one that binds comes first. Outside metals each face has its own zero, its vacuum level, so a change of binding energy between faces includes that of their potentials, and spectra wouldn't show it as it stands. Members can differ in their site and coverage, and their own records have the known errors."], "members": [{"member": "amorphous SiO₂ with 4.1 Si–CH₃ per nm²", "note": "1s of C in Hf(OEt)4, bonded to 3 H and C; counted from free Hf(OEt)4's C bonded to 3 H and C; its sort is unchecked against measurements", "r²SCAN": -0.96, "HSE06": -0.97, "PBEsol": -0.99}, {"member": "amorphous SiO₂ with 4.1 OH per nm²", "note": "1s of C in Hf(OEt)4, bonded to 3 H and C; counted from free Hf(OEt)4's C bonded to 3 H and C; its sort is unchecked against measurements", "r²SCAN": -0.36, "HSE06": -0.37, "PBEsol": -0.4}], "agreement": {"margin": 0.1, "all methods": {"on_each_member's_sign": {"agree": 2, "disagree": 0}, "on_each_pair's_order": {"agree": 1, "disagree": 0}}, "HSE06 against r²SCAN": {"on_each_member's_sign": {"agree": 2, "disagree": 0}, "on_each_pair's_order": {"agree": 1, "disagree": 0}, "mean_difference": -0.01, "mean_absolute_difference_as_percent_of_the_mean_size": 1.5, "mean_absolute_difference_in_changes_between_members_as_percent_of_their_mean_size": 0.0}, "PBEsol against r²SCAN": {"on_each_member's_sign": {"agree": 2, "disagree": 0}, "on_each_pair's_order": {"agree": 1, "disagree": 0}, "mean_difference": -0.035, "mean_absolute_difference_as_percent_of_the_mean_size": 5.3, "mean_absolute_difference_in_changes_between_members_as_percent_of_their_mean_size": 1.7}}}, {"quantity": "shift from the substrate's own line, of a surface atom that the species has changed, in eV", "methods_and_checks": ["Plane-wave PAW DFT in VASP 6.6.1, as the difference of total energies with and without a core hole, corrected on a surface for the hole's periodic images. Each functional takes the same structure, which r²SCAN+rVV10 in our DFT code relaxed, mostly from a learned potential's proposal. Each element's binding energies are tied to one measured line, so the functionals' agreement on their size shows little, and it's their changes between members that test them. The runs have a frozen core, and on our test molecules r²SCAN's 2p shifts of Al, Si, P and S were on average 6 to 7% larger than all-electron PySCF's, by up to 0.6 eV, and some metals' were off by as large a share or more. A small shift whose initial- and final-state parts nearly cancel can be off by a larger one. A member with unlike atoms of an element gives the sort that its note names. Unless the quantity names an element, that atom can be of another element from one member to the next, as the one that binds comes first. Outside metals each face has its own zero, its vacuum level, so a change of binding energy between faces includes that of their potentials, and spectra wouldn't show it as it stands. Members can differ in their site and coverage, and their own records have the known errors."], "members": [{"member": "amorphous SiO₂ with 4.1 Si–CH₃ per nm²", "note": "1s of surface O bonded to 2 Si, and to Hf of the species; its sort is unchecked against measurements", "r²SCAN": 0.01, "HSE06": 0.04, "PBEsol": 0.01}, {"member": "amorphous SiO₂ with 4.1 OH per nm²", "note": "1s of surface O bonded to H and Si, and to Hf of the species; its sort is unchecked against measurements", "r²SCAN": 1.19, "HSE06": 1.23, "PBEsol": 1.12}], "agreement": {"margin": 0.1, "all methods": {"on_each_member's_sign": {"agree": 1, "disagree": 0, "too_close_to_tell": 1}, "on_each_pair's_order": {"agree": 1, "disagree": 0}}, "HSE06 against r²SCAN": {"on_each_member's_sign": {"agree": 1, "disagree": 0, "too_close_to_tell": 1}, "on_each_pair's_order": {"agree": 1, "disagree": 0}, "mean_difference": 0.035, "mean_absolute_difference_as_percent_of_the_mean_size": 5.8, "mean_absolute_difference_in_changes_between_members_as_percent_of_their_mean_size": 0.8}, "PBEsol against r²SCAN": {"on_each_member's_sign": {"agree": 1, "disagree": 0, "too_close_to_tell": 1}, "on_each_pair's_order": {"agree": 1, "disagree": 0}, "mean_difference": -0.035, "mean_absolute_difference_as_percent_of_the_mean_size": 5.8, "mean_absolute_difference_in_changes_between_members_as_percent_of_their_mean_size": 5.9}}}]}